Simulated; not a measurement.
{"film": "Rh", "face": "Rh(111)", "precursor": "Rh(hfac)(CO)2", "co_reactants": ["SiH4"], "abbreviations": {"Hhfac": "hexafluoroacetylacetone (enol), C5H2O2F6", "hfac": "hexafluoroacetylacetonate, C5HO2F6"}, "about": "A calculated cycle of thermal atomic layer deposition (ALD), in growth on one face of the film itself, so it says nothing of nucleation on another material. Its values are calculated, and use a measurement only where they say so. The precursor and the process may never have been tried, and volatility wasn't calculated. * marks an adsorbed species, (g) a gas and (s) a solid. Formulas show which atoms are joined, and no multiple bonds.", "caveat": "In rev-vdW-DF2's tests of this slab with Cl, CO and an adatom, a finer k-mesh than the energies' moved an energy of adsorption by up to 0.01 eV (0.6%), a wider cell (where the site was the same) by 0.04 eV (2.1%), and more held layers by 0.06 eV (3.0%), where the percentages are of those energies' mean size. The clean slab has no moment in rev-vdW-DF2, but r²SCAN+rVV10 has a magnetic state that is 3 meV an atom lower, which isn't used.", "series": ["Thermal ALD on Rh(111) with SiH4, in which the metal's precursor changes", "Thermal ALD on Rh(111) from Rh(hfac)(CO)2, in which the co-reactant changes", "Thermal ALD from Rh(hfac)(CO)2 and SiH4, in which the film or its face changes"], "conditions": "Rh(hfac)(CO)2 at 10 Pa for 2 s, then SiH4 at 100 Pa for 10 s, each followed by 5 s in vacuum.", "method": {"slab": "The slab was cut from the crystal at rev-vdW-DF2's lattice (a = 3.811 Å), and is 6.6 Å thick, with its lowest 50% of atoms held.", "dft": "Plane-wave PAW DFT in our DFT code. Each adsorbed fragment and each step was calculated alone on a slab about 11 to 14 Å wide. Learned potentials proposed poses and paths, and rev-vdW-DF2 gave the structures and the adsorbates' harmonic vibrations. r²SCAN+rVV10, optB88-vdW and RPBE are single points on those. optB88-vdW is close kin to rev-vdW-DF2, so their agreement shows little. RPBE has no dispersion, and can leave a molecule unbound on those structures, which acts as a false barrier to its landing, so its kinetics means little for bulky precursors.", "network": "The steps were listed by rule: the loss of each ligand, the scissions of small fragments, chosen transfers of H and of ligands, and the ways to volatile products. A step outside that list may be faster. A metal complex or silane that any of our cycles doses is taken only in the pose in which it lands, even where a step makes it on the face. Some have a form that is lower by 0.2 to about 2 eV, so such a step can be far too slow. A larger ligand breaks down only by the one or two routes that a rough search with the learned potential PET-MAD found easiest, and takes H in one order. That choice matters: for one Ru precursor, adding other cycles' carbon fragments cut the growth 7 to 600 times, and the precursor's own deposition thousands of times.", "rates": "Harmonic transition-state theory, on the adsorbates' own modes less a saddle's lowest, with those under 50 cm⁻¹ raised to that, and ideal gases with their full entropy. There's no tunnelling, and equivalent paths count once. Diffusion and a molecule's landing in its adsorbed state are assumed to have no barrier. An atom joins or leaves a solid, with no barrier, as a bare adatom. On a flat face a lone one usually lies well above the solid, so the last ligand may leave more easily at a real step or island. A metal atom can also do so with one of the face's O, as at a kink, and in a further run with one halogen. Either can give etching, which may or may not be real. Where DFT's layers of a compound film's own elements, or of Al or Zn, gather into islands, atoms also pass straight between those and the solids, which can speed etching as well as growth, though a step's values are a lone adatom's. Other atoms first have to leave theirs.", "simulation": "Our own mean-field rate equations, with 15 sites a nm² and nothing fitted to measurements, ran from the clean face for up to 100 cycles. Residues can go on building up for thousands, so even a growth that isn't marked as still changing may later fall, or stop. By-products never return, one with a metal, Si or B but no C or H leaves no faster than its vapour pressure in that functional allows (where it isn't also a reactant, and the calculated solids and 100 Pa of O2 can make it up; RPBE's is often many powers of ten above the others', and can give false etching), and the face keeps its structure. In a cycle, residues stay on top and block the face, and a solid that their chemical potentials favour is only noted. The precursor was also run by itself, on the steps that all its cycles on this face share, and once more with its metal's carbides, nitrides, oxides and phosphides free to grow and one atomic layer of the film within reach. Any carbon of its own can also become graphite, with no barrier, in a third such run, and in no other. In those three its own O, and its N except on a nitride, are crowded as its other fragments are. No other solid has a surface of its own, so the model can miss the growth of an oxide that ends a real window. The cycles ended sooner only where they repeated exactly, or were very slow to integrate. Any others are marked as still changing if their deposit varied by over 5% plus 0.005 atoms a nm² in the last 30, unless they swing. A swing's mean can depend on the time steps. Si or B that nothing takes up stays adsorbed, so its dose limits itself by assumption. Bare foreign adatoms that are under 1e-20 a site name no solid, unless the face also holds islands of them, or bare carbon chains.", "crowding": "A fragment's binding weakens as in DFT's layers of it, or of one with the same two or more atoms other than H, and steeply beyond the densest, which a small cell can make too sharp for a large ligand. Any other, and NH3, is raised by the layer's spreading pressure times its van der Waals footprint, and if it's volatile by at most its binding. Any attraction in DFT's layers is left out, unless single atoms gather into islands. A gas with a calculated vapour pressure counts as volatile above 1e-4 Pa, a sharp switch that can itself start or stop the growth. Only this cycle's own layers lend their curves, so another cycle on this face may crowd the same fragment differently. A molecule that may lie on top of the layer takes almost no room, so one that evaporates slowly can pile up past a layer. A metal complex's saddle is raised as its reactants are, and any other by the mean of its two sides. There are no hydrogen bonds between unlike species, so NH3 and H2O are hindered too much. In 5678 of our rev-vdW-DF2 calculations of a fragment or a saddle in a layer of another, made after this rule was chosen, the mean rise was 0.52 eV, and 0.80 eV by this rule, whose mean error was 0.50 eV (77% of the rises' mean size). 40% of those layers were of O, CO, Cl or F, and 75% on pure metals. A full layer can jam, since a step's products need their whole size in it, which can give a false lack of growth. Growth can be very sensitive to those sizes: making one residue 7% smaller cut one cycle's a hundredfold, and giving fragments that differ only in H their own sizes, in place of one, moved some onsets by over 200 K, in several functionals alike. The model also assumes that H crowds only H, that bare metal atoms crowd only each other, that a co-reactant's own O, N, halogen, Si, B, Al or Zn species crowd only each other (but for O beside a halide or oxide precursor), and that all the rest crowd each other. In DFT's layers those groups do crowd each other. The assumption stands in for a real layer's defects and for reactions on top of it, so the groups' amounts can add up to more than a real face holds. One further run has a single group. Where a layer was calculated in two cells, and its lone fragment binds more strongly in the wider one than in the narrower, that gain is left out, as is any smaller repulsion."}, "checks_against_measurements": ["This model missed our pass mark against published processes (70% of each outcome right, and temperatures within 50 K, better than guessing their median and 75% in order). So did an earlier version, whose cases guided its changes. It ran at its own doses, on flat faces, and is fitted to no case, but wasn't built blind to any. Growth counted, self-limited or not, at any temperature that the paper tried, unless one foreign solid stayed favoured. The figures are rev-vdW-DF2's. Its new cases are too few for a pass. Of 6 processes that grew the metal, it grew it in 3, but all of those are just old cases with one more dose. In 6 that grew an oxide or a nitride, it grew no metal, but nothing else either. For 7 precursors, its temperatures of decomposition were a mean 219 K from the published ones (42% of the absolute temperature; +162 K with its sign), or 120 K (23%; +40 K) if their carbon can become graphite, against 85 K for guessing their median. Many of the published ones are only upper bounds, and one is disputed. On the old cases, which are no test of the changes, it grew the metal in 19 of the 24 that did (RPBE in 4, and rev-vdW-DF2 in 2 if every adsorbate crowds every other), and wrongly in 3 of the 11 that didn't. It was off by 78 K (16%; +58 K) in 18 lowest reported temperatures of growth, against 47 K for guessing, and by 267 K (50%; +255 K) in 8 of decomposition, or 126 K (24%; +37 K) with graphite, against 86 K. Temperatures outside 50 to 650 °C count as those ends, and without graphite 9 of the 15 precursors didn't decompose below 650 °C. Most of the processes that grew the metal burn the ligands of Ru, Rh or Ir, and none confirms the model's growth from a chloride, or of a silicide or an aluminide.", "Against the tabulated enthalpies of 26 whole reactions of 12 precursors (halides, carbonyls and RuO₄), for each molecule of precursor, the mean absolute error was 1.57 eV (47% of the mean size) in rev-vdW-DF2, 1.59 (47%) in r²SCAN+rVV10, 1.94 (57%) in optB88-vdW and 1.76 (52%) in RPBE. Every one was too far uphill in every method, so the methods' spread doesn't show this error. VASP repeated three of them in all but RPBE, and was a further 0.05 to 0.36 eV uphill (2% to 13% of the error). In rev-vdW-DF2, 93 differences between them of over 0.3 eV (5.1 on average) were 15% off, and 95% had the right sign. So rev-vdW-DF2 missed our pass mark (0.5 eV and 15%). For 3 that burn two precursors' ligands, the mean absolute error was 5.53 eV (8.9% of the mean size) in rev-vdW-DF2, 4.46 (7.1%) in r²SCAN+rVV10, 5.67 (9.1%) in optB88-vdW and 4.88 (7.8%) in RPBE. So rev-vdW-DF2 missed our pass mark (the same).", "Against 15 barriers of small molecules on Ru, Rh, Ir and NiAl, derived from measurements (three are those of functionals that match molecular beams, one of them RPBE), the mean absolute error was 0.41 eV (46% of the mean size) in rev-vdW-DF2, 0.50 (55%) in r²SCAN+rVV10, 0.35 (39%) in optB88-vdW and 0.16 (18%) in RPBE. On average rev-vdW-DF2 put the 7 from the gas 0.56 eV (77%) too low, the 5 splittings on the surface 0.29 eV (31%) too low and the 3 recombinations 0.28 eV (22%) too high. In rev-vdW-DF2, 29 differences between them of over 0.2 eV (0.87 on average) were 58% off, and 86% had the right sign. So rev-vdW-DF2 missed our pass mark (0.2 eV and 25%, with differences under 50% off and 85% right in sign). RPBE met it. Trends between faces are barely tested. No measured case had a halogen, a precursor or a large ligand, or was on Mo or a silicide.", "Against 9 binding energies of H, O and small molecules on Ru, Rh and Ir, derived from measurements, the mean absolute error was 0.33 eV (29% of the mean size) in rev-vdW-DF2, 0.49 (43%) in r²SCAN+rVV10, 0.33 (29%) in optB88-vdW and 0.29 (25%) in RPBE. In rev-vdW-DF2, all of them were too strong. RPBE's error is mostly that of NH₃ and two alkanes, which it binds too weakly or not at all. In rev-vdW-DF2, 7 differences between them of over 0.2 eV (0.61 on average) were 25% off, and 100% had the right sign. So rev-vdW-DF2 missed our pass mark (0.2 eV and 25%, with differences under 50% off and 85% right in sign). Trends between faces are barely tested. No measured case had a halogen, a precursor or a large ligand, or was on Mo or a compound."], "this_network": {"fragments": 67, "steps": {"with a saddle": 90, "with no saddle on their lowest proposed path": 2, "with an estimated top": 3, "dropped, since a fragment of theirs falls apart by itself": 3}, "layers": 14}, "how_steps_are_given": "Each functional's list is the reaction energy and the barrier (electronic, in eV), and log10 of the rate constant per second at 200, 300 and 400 °C. All are for the bare face, and count from reactants that lie apart, so crowding changes them. A rate is the constant times each reactant's coverage, and a landing's is for one site at its dose's pressure. The bonds and the prefactor are rev-vdW-DF2's, and the prefactor goes with the electronic barrier at 300 °C. The lists of fastest steps rank only scissions, chosen transfers and desorption, and not additions or most other reverse steps, which may be faster.", "cycle": {"simulation": "rev-vdW-DF2's at 400 °C", "outcome": "no growth of Rh, with solid Si favoured", "route": "A closed route for one unit of film, which doesn't run at any useful rate. It's pieced together from the commonest steps in any of that simulation's cycles, with a preference for taking up a co-reactant and for ordinary by-products.", "net": {"reaction": "Rh(hfac)(CO)2(g) + 1/2 SiH4(g) → Rh(s) + 1/2 SiH3OC(CF3)(CHC(CF3)(O))(g) + 1/2 Hhfac(g) + 2 CO(g)", "electronic energy, and free energy at 200, 300 and 400 °C with each gas at 1 bar, in eV": {"rev-vdW-DF2": [1.05, -0.13, -0.36, -0.59], "r²SCAN+rVV10": [1.16, -0.02, -0.25, -0.48], "optB88-vdW": [1.07, -0.11, -0.34, -0.57], "RPBE": [1.22, 0.05, -0.19, -0.41]}, "agreement": "The functionals agree on the sign at 300 °C, where they differ by up to 0.17 eV, or 60% of its mean size.", "by_other_methods": {"about": "Enthalpy at 298 K, partly from measurement. The gases and the solid's free atoms are in each method, in Gaussians, with rev-vdW-DF2's vibrations. The atoms condense by their elements' measured enthalpies of sublimation (CRC Handbook, 2000), and a compound forms from its elements in rev-vdW-DF2. It has no spin–orbit coupling, whose lowering of a heavy atom would put deposition further downhill. No rate or simulation uses it. Against the tabulated enthalpies of 12 reductions of gaseous halides and oxides by H₂, the mean absolute error was 0.46 eV (20% of the mean size) in ωB97M-V, 0.55 (23%) in ωB97M(2) and 0.35 (15%) in CCSD(T). So ωB97M-V missed our pass mark (0.5 eV and 15%). On the 26 reactions by which the slabs' methods were checked, the mean absolute error was 0.72 eV (21% of the mean size) in ωB97M-V, 0.85 (25%) in ωB97M(2) and 0.32 (9.4%) in CCSD(T). On the 3 that burn ligands, the mean absolute error was 1.68 eV (2.7% of the mean size) in ωB97M-V, 1.68 (2.7%) in ωB97M(2) and 0.32 (2.1%) in CCSD(T) (on the 1 that gave a value). No scored case had Rh or Ir.", "enthalpy_at_25_°C_eV": {"CCSD(T)": 0.31, "ωB97M-V": -0.1, "ωB97M(2)": 0.51}}}, "doses": [{"dose": "Rh(hfac)(CO)2", "sum": "Rh(hfac)(CO)2(g) → Rh(s) + 1/2 Hhfac(g) + 1/2 CF3C(O)CC(CF3)O* + 2 CO(g)", "steps": [{"step": "Rh(hfac)(CO)2(g) → Rh(hfac)(CO)2*", "rev-vdW-DF2": [-3.38, 0.0, 3.6, 3.6, 3.5], "r²SCAN+rVV10": [-4.25, 0.0, 3.6, 3.6, 3.5], "optB88-vdW": [-3.41, 0.0, 3.6, 3.6, 3.5], "RPBE": [-0.41, 0.0, 1.5, 0.8, 0.3]}, {"step": "Rh(hfac)(CO)2* → Rh(hfac)(CO)* + CO*", "rev-vdW-DF2": [0.09, 0.4, 9.3, 10.0, 10.6], "r²SCAN+rVV10": [0.2, 0.44, 8.9, 9.7, 10.3], "optB88-vdW": [0.09, 0.38, 9.5, 10.2, 10.7], "RPBE": [-0.15, 0.27, 10.7, 11.2, 11.6], "bonds_at_the_saddle": "Rh–C 2.93 Å", "log10_prefactor": 13.5}, {"step": "Rh(hfac)(CO)* → Rh(hfac)* + CO*", "rev-vdW-DF2": [0.26, 0.46, 7.9, 8.7, 9.3], "r²SCAN+rVV10": [0.28, 0.48, 7.7, 8.6, 9.2], "optB88-vdW": [0.31, 0.51, 7.4, 8.3, 8.9], "RPBE": [0.29, 0.56, 6.8, 7.8, 8.5], "bonds_at_the_saddle": "Rh–O 2.78 Å", "log10_prefactor": 12.8}, {"step": "Rh(hfac)* → Rh* + hfac*", "rev-vdW-DF2": [0.09, 0.37, 8.2, 8.9, 9.4], "r²SCAN+rVV10": [0.03, 0.32, 8.7, 9.3, 9.7], "optB88-vdW": [0.15, 0.41, 7.7, 8.5, 9.0], "RPBE": [0.21, 0.54, 6.4, 7.4, 8.1], "bonds_at_the_saddle": "Rh–O 2.72 Å", "log10_prefactor": 12.1}, {"step": "hfac* → CF3C(O)CC(CF3)O* + H*", "times": "1/2", "rev-vdW-DF2": [0.19, 0.84, 6.0, 7.4, 8.3], "r²SCAN+rVV10": [0.27, 0.91, 5.3, 6.8, 7.8], "optB88-vdW": [0.23, 0.94, 5.0, 6.5, 7.6], "RPBE": [-0.14, 0.83, 6.2, 7.5, 8.4], "bonds_at_the_saddle": "C–H 1.66 Å", "log10_prefactor": 14.8}, {"step": "hfac* + H* → Hhfac*", "times": "1/2", "rev-vdW-DF2": [0.07, 0.93, 3.6, 5.3, 6.5], "r²SCAN+rVV10": [0.14, 1.03, 2.5, 4.4, 5.7], "optB88-vdW": [0.06, 0.96, 3.3, 5.0, 6.3], "RPBE": [0.01, 0.93, 3.6, 5.3, 6.5], "bonds_at_the_saddle": "O–H 1.46 Å", "log10_prefactor": 13.4}, {"step": "Hhfac* → Hhfac(g)", "times": "1/2", "rev-vdW-DF2": [1.9, 1.9, -0.7, 2.8, 5.2], "r²SCAN+rVV10": [2.55, 2.55, -7.6, -2.9, 0.3], "optB88-vdW": [1.96, 1.96, -1.3, 2.3, 4.7], "RPBE": [-0.16, 0.0, 13.0, 13.1, 13.1], "log10_prefactor": 19.5}, {"step": "CO* → CO(g)", "times": "2", "rev-vdW-DF2": [2.1, 2.1, -5.7, -1.9, 0.7], "r²SCAN+rVV10": [2.3, 2.3, -7.8, -3.7, -0.8], "optB88-vdW": [2.0, 2.0, -4.6, -1.0, 1.5], "RPBE": [1.58, 1.58, -0.2, 2.7, 4.6], "log10_prefactor": 16.6}, {"step": "Rh* → Rh(s)", "reaction_energy_eV": {"rev-vdW-DF2": -1.55, "r²SCAN+rVV10": -1.62, "optB88-vdW": -1.47, "RPBE": -1.36}}]}, {"dose": "SiH4", "sum": "1/2 CF3C(O)CC(CF3)O* + 1/2 SiH4(g) → 1/2 SiH3OC(CF3)(CHC(CF3)(O))(g)", "steps": [{"step": "SiH4(g) → SiH* + 3 H*", "times": "1/2", "note": "No minimum was found for SiH4*, whose pieces stand for it.", "rev-vdW-DF2": [-3.41, 0.0, 5.2, 5.1, 5.1], "r²SCAN+rVV10": [-3.91, 0.0, 5.2, 5.1, 5.1], "optB88-vdW": [-3.11, 0.0, 5.2, 5.1, 5.1], "RPBE": [-2.52, 0.0, 5.2, 5.1, 5.1]}, {"step": "CF3C(O)CC(CF3)O* + H* → hfac*", "times": "1/2", "rev-vdW-DF2": [-0.19, 0.65, 6.2, 7.4, 8.3], "r²SCAN+rVV10": [-0.27, 0.64, 6.4, 7.5, 8.3], "optB88-vdW": [-0.23, 0.71, 5.6, 6.9, 7.8], "RPBE": [0.14, 0.97, 2.9, 4.7, 5.9], "bonds_at_the_saddle": "C–H 1.66 Å", "log10_prefactor": 13.2}, {"step": "hfac* + SiH* → SiHOC(CF3)(CHC(CF3)(O))*", "times": "1/2", "rev-vdW-DF2": [-0.27, 0.35, 9.0, 9.6, 10.1], "r²SCAN+rVV10": [-0.23, 0.47, 7.6, 8.5, 9.1], "optB88-vdW": [-0.29, 0.33, 9.2, 9.8, 10.2], "RPBE": [-0.21, 0.38, 8.7, 9.4, 9.9], "bonds_at_the_saddle": "O–Si 2.35 Å", "log10_prefactor": 12.7}, {"step": "SiHOC(CF3)(CHC(CF3)(O))* → cyclo[C(CF3)CHC(CF3)OSiHO]*", "times": "1/2", "rev-vdW-DF2": [-0.4, 0.09, 11.5, 11.7, 11.8], "r²SCAN+rVV10": [-0.4, 0.12, 11.2, 11.4, 11.6], "optB88-vdW": [-0.47, 0.09, 11.5, 11.7, 11.8], "RPBE": [-0.48, 0.05, 12.0, 12.1, 12.1], "bonds_at_the_saddle": "O–Si 2.50 Å", "log10_prefactor": 12.5}, {"step": "cyclo[C(CF3)CHC(CF3)OSiHO]* + 2 H* → SiH3OC(CF3)(CHC(CF3)(O))(g)", "times": "1/2", "note": "No minimum was found for SiH3OC(CF3)(CHC(CF3)(O))*, whose pieces stand for it.", "rev-vdW-DF2": [4.78, 4.78, -30.8, -21.7, -15.4], "r²SCAN+rVV10": [5.69, 5.69, -40.5, -29.8, -22.3], "optB88-vdW": [4.65, 4.65, -29.4, -20.6, -14.5], "RPBE": [2.3, 2.3, -4.4, 0.1, 3.1], "log10_prefactor": 20.3}]}]}, "competing_reactions": {"fastest_steps_of_each_reactant_and_ligand": {"Rh(hfac)(CO)2*": [{"step": "Rh(hfac)(CO)2* → Rh(hfac)(CO)* + CO*", "values": "as above"}, {"step": "Rh(hfac)(CO)2* → Rh(CO)2* + hfac*", "rev-vdW-DF2": [0.13, 0.87, 3.9, 5.5, 6.6], "r²SCAN+rVV10": [0.09, 0.89, 3.7, 5.3, 6.4], "optB88-vdW": [0.23, 0.9, 3.6, 5.2, 6.4], "RPBE": [0.11, 0.88, 3.8, 5.4, 6.5], "bonds_at_the_saddle": "Rh–O 2.37 Å", "log10_prefactor": 13.1}, {"step": "Rh(hfac)(CO)2* → Rh(CF3C(O)CC(CF3)O)(CO)2* + H*", "rev-vdW-DF2": [0.29, 1.36, 0.4, 2.7, 4.3], "r²SCAN+rVV10": [0.29, 1.48, -0.8, 1.7, 3.5], "optB88-vdW": [0.41, 1.49, -0.9, 1.6, 3.4], "RPBE": [0.26, 1.28, 1.3, 3.4, 5.0], "bonds_at_the_saddle": "C–H 1.58 Å", "log10_prefactor": 14.7}, {"step": "Rh(hfac)(CO)2* → Rh(hfac)(CO)2(g)", "rev-vdW-DF2": [3.38, 3.38, -16.6, -10.3, -5.9], "r²SCAN+rVV10": [4.25, 4.25, -25.9, -17.9, -12.4], "optB88-vdW": [3.41, 3.41, -16.9, -10.5, -6.1], "RPBE": [0.41, 0.41, 13.0, 13.1, 13.1], "log10_prefactor": 19.5}], "CO*": [{"step": "CO* → CO(g)", "values": "as above"}, {"step": "CO* → C* + O*", "rev-vdW-DF2": [0.96, 2.8, -16.9, -11.8, -8.2], "r²SCAN+rVV10": [0.79, 2.83, -17.2, -12.1, -8.4], "optB88-vdW": [1.0, 2.84, -17.4, -12.2, -8.5], "RPBE": [1.24, 3.04, -19.5, -13.9, -10.0], "bonds_at_the_saddle": "C–O 1.86 Å", "log10_prefactor": 12.8}], "hfac*": [{"step": "hfac* → CHC(CF3)O* + CF3CO*", "rev-vdW-DF2": [-0.02, 0.72, 6.4, 7.7, 8.6], "r²SCAN+rVV10": [-0.02, 0.78, 5.7, 7.1, 8.1], "optB88-vdW": [0.06, 0.77, 5.8, 7.2, 8.2], "RPBE": [-0.26, 0.6, 7.7, 8.8, 9.5], "bonds_at_the_saddle": "C–C 1.93 Å", "log10_prefactor": 14.0}, {"step": "hfac* → CF3C(O)CC(CF3)O* + H*", "values": "as above"}]}, "the_precursor_alone": {"about": "One dose and purge of the precursor on the clean face at 400 °C, in rev-vdW-DF2's simulation.", "gases_given_off_less_taken_up_per_nm2": {"CO(g)": 10, "Rh(hfac)(CO)2(g)": -3.1, "CF3CHO(g)": 2.0, "HF(g)": 0.38, "H2(g)": 0.37}, "left_on_each_nm2": {"CF*": 5.8, "F*": 2.0, "CF3*": 1.5}, "one_of_its_routes": "Rh(hfac)(CO)2(g) → Rh(s) + CF3CHO(g) + 1/2 CF3* + 3 CO(g) + 3/2 CF*", "steps": [{"step": "Rh(hfac)(CO)2(g) → Rh(hfac)(CO)2*", "values": "as above"}, {"step": "Rh(hfac)(CO)2* → Rh(hfac)(CO)* + CO*", "values": "as above"}, {"step": "Rh(hfac)(CO)* → Rh(CO)* + hfac*", "rev-vdW-DF2": [0.21, 5.8, 7.0, 7.9], "r²SCAN+rVV10": [0.14, 0.6, 6.5, 7.6, 8.3], "optB88-vdW": [0.28, 0.72, 5.1, 6.4, 7.4], "RPBE": [0.25, 0.81, 4.2, 5.7, 6.7], "bonds_at_the_saddle": "Rh–O 2.77 Å", "log10_prefactor": 12.8}, {"step": "hfac* → CF3C(O)CC(CF3)O* + H*", "values": "as above"}, {"step": "CF3C(O)CC(CF3)O* → CC(CF3)O* + CF3CO*", "rev-vdW-DF2": [-0.26, 0.64, 6.4, 7.5, 8.3], "r²SCAN+rVV10": [-0.39, 0.61, 6.8, 7.8, 8.5], "optB88-vdW": [-0.15, 0.74, 5.4, 6.7, 7.6], "RPBE": [-0.13, 0.85, 4.2, 5.6, 6.7], "bonds_at_the_saddle": "C–C 1.95 Å", "log10_prefactor": 13.1}, {"step": "CC(CF3)O* → CF3CO* + C*", "rev-vdW-DF2": [-0.1, 0.69, 6.0, 7.2, 8.1], "r²SCAN+rVV10": [-0.23, 0.67, 6.2, 7.4, 8.2], "optB88-vdW": [-0.08, 0.71, 5.8, 7.0, 7.9], "RPBE": [0.02, 0.7, 5.9, 7.1, 8.0], "bonds_at_the_saddle": "C–C 2.03 Å", "log10_prefactor": 13.3}, {"step": "CF3CO* + H* → CF3CHO*", "rev-vdW-DF2": [0.45, 0.7, 4.9, 6.3, 7.2], "r²SCAN+rVV10": [0.49, 0.74, 4.5, 5.9, 6.9], "optB88-vdW": [0.36, 0.69, 5.0, 6.3, 7.3], "RPBE": [0.43, 0.67, 5.2, 6.5, 7.4], "bonds_at_the_saddle": "C–H 1.38 Å", "log10_prefactor": 12.4}, {"step": "CF3CHO* → CF3CHO(g)", "rev-vdW-DF2": [1.24, 1.24, 5.6, 7.7, 9.2], "r²SCAN+rVV10": [1.63, 1.63, 1.5, 4.4, 6.4], "optB88-vdW": [1.29, 1.29, 5.1, 7.4, 8.9], "RPBE": [0.15, 0.15, 13.0, 13.1, 13.1], "log10_prefactor": 18.7}, {"step": "CF3CO* → CF3* + CO*", "rev-vdW-DF2": [-0.88, 1.38, -0.8, 1.7, 3.5], "r²SCAN+rVV10": [-0.92, 1.41, -1.0, 1.5, 3.3], "optB88-vdW": [-0.89, 1.4, -0.9, 1.6, 3.4], "RPBE": [-0.99, 1.37, -0.7, 1.8, 3.6], "bonds_at_the_saddle": "C–C 2.02 Å", "log10_prefactor": 13.9}, {"step": "CF3* → CF2* + F*", "times": "1/2", "rev-vdW-DF2": [-0.09, 0.35, 9.2, 9.8, 10.3], "r²SCAN+rVV10": [-0.21, 0.34, 9.3, 9.9, 10.3], "optB88-vdW": [-0.09, 0.34, 9.3, 9.9, 10.4], "RPBE": [0.11, 0.45, 8.1, 8.9, 9.5], "bonds_at_the_saddle": "C–F 1.94 Å", "log10_prefactor": 12.9}, {"step": "Rh(CO)* → Rh* + CO*", "rev-vdW-DF2": [0.14, 0.35, 9.2, 9.9, 10.3], "r²SCAN+rVV10": [0.17, 0.31, 9.6, 10.2, 10.6], "optB88-vdW": [0.18, 0.34, 9.3, 9.9, 10.4], "RPBE": [0.25, 0.42, 8.5, 9.3, 9.8], "bonds_at_the_saddle": "Rh–C 2.54 Å", "log10_prefactor": 12.9}, {"step": "CF2* → CF* + F*", "times": "1/2", "rev-vdW-DF2": [-0.68, 0.38, 9.0, 9.7, 10.2], "r²SCAN+rVV10": [-0.83, 0.38, 9.0, 9.7, 10.2], "optB88-vdW": [-0.67, 0.36, 9.2, 9.8, 10.3], "RPBE": [-0.57, 0.43, 8.5, 9.2, 9.8], "bonds_at_the_saddle": "F–C 1.85 Å", "log10_prefactor": 13.0}, {"step": "CO* → CO(g)", "times": "3", "values": "as above"}, {"step": "C* + F* → CF*", "rev-vdW-DF2": [-0.44, 1.05, 1.6, 3.5, 4.9], "r²SCAN+rVV10": [-0.21, 1.28, -0.8, 1.5, 3.2], "optB88-vdW": [-0.41, 1.06, 1.5, 3.4, 4.8], "RPBE": [-0.61, 0.95, 2.6, 4.4, 5.6], "bonds_at_the_saddle": "C–F 1.92 Å", "log10_prefactor": 12.8}, {"step": "Rh* → Rh(s)", "values": "as above"}]}, "by_thermodynamics": {"about": "Each reactant's most favourable overall reaction by itself or with the film, whatever its rate, among the calculated solids and this network's gases, by rev-vdW-DF2's free energy at 300 °C.", "Rh(hfac)(CO)2": {"reaction": "Rh(hfac)(CO)2(g) → RhF3(s) + 4 C(s) + CHF3(g) + 2 CO2(g)", "electronic energy, and free energy at 200, 300 and 400 °C with each gas at 1 bar, in eV": {"rev-vdW-DF2": [-2.44, -3.49, -3.69, -3.89], "r²SCAN+rVV10": [-2.92, -3.97, -4.17, -4.37], "optB88-vdW": [-2.77, -3.82, -4.02, -4.22], "RPBE": [-1.55, -2.6, -2.8, -3.0]}, "agreement": "The functionals agree on the sign at 300 °C, where they differ by up to 1.37 eV, or 37% of its mean size."}, "SiH4": {"reaction": "2 Rh(s) + SiH4(g) → Rh2Si(s) + 2 H2(g)", "electronic energy, and free energy at 200, 300 and 400 °C with each gas at 1 bar, in eV": {"rev-vdW-DF2": [-2.31, -2.84, -2.94, -3.04], "r²SCAN+rVV10": [-2.44, -2.97, -3.07, -3.17], "optB88-vdW": [-2.1, -2.63, -2.73, -2.83], "RPBE": [-2.12, -2.65, -2.75, -2.85]}, "agreement": "The functionals agree on the sign at 300 °C, where they differ by up to 0.34 eV, or 12% of its mean size."}}, "decomposition_in_the_gas": {"method": "Single points in Gaussian bases in our DFT code, on PBE0-D3(BJ) structures, for the single steps that a search with the learned potential OrbMol-v2 found likeliest. Saddles have transition-state theory's rates, and bonds that break without one a ceiling, from rejoining at every collision. The rates are for 10 Pa of the vapour in 100 Pa of N2, and are forward ones alone, so less is lost where the products rejoin. Surfaces, chains and routes of several steps aren't counted, and can be far faster. Against 5 measured rates of silanes' and aluminium alkyls' eliminations at high pressure, the rates were off by a mean factor of 18.1 in ωB97M-V, 19.8 in PBE0-D3(BJ) and 86.0 in r²SCAN-D4. As free-energy barriers, in ωB97M-V, 8 differences between them of over 0.2 eV (0.68 on average) were 29% off, and 100% had the right sign. So ωB97M-V missed our pass mark (tenfold, with differences under 50% off and 85% right in sign). No transition metal's rate was checked, nor the slowing at low pressure. These rates aren't in the simulation.", "Rh(hfac)(CO)2": {"fastest_at_400_°C": "Rh(hfac)(CO)2 → Rh(hfac)(CO) + CO", "log10 of a ceiling on the calculated channels' forward rate per second at 200, 300 and 400 °C": {"ωB97M-V": [-3.6, 0.2, 2.9], "PBE0-D3(BJ)": [-6.6, -2.2, 0.8], "r²SCAN-D4": [-8.3, -3.6, -0.4], "ωB97M(2)": [-6.4, -2.1, 1.0], "CCSD(T)": [-5.9, -1.6, 1.3]}}, "SiH4": {"fastest_at_400_°C": "SiH4 → SiH2 + H2", "doubts": ["This molecule is one of the check's. At 837 °C and high pressure, ωB97M-V's rate for single molecules is 7.4 times too slow."], "log10 of the calculated channels' forward rate per second at 200, 300 and 400 °C": {"ωB97M-V": [-13.9, -9.4, -6.3], "PBE0-D3(BJ)": [-14.8, -10.2, -6.9], "r²SCAN-D4": [-15.2, -10.5, -7.2], "ωB97M(2)": [-14.9, -10.2, -7.0], "CCSD(T)": [-14.4, -9.8, -6.7]}}}}, "simulated_growth": {"about": "Simulated every 25 °C. Growth is the metal's atoms a nm² in the last cycle, and counts from 0.15. It's unlimited, as in chemical vapour deposition, if it's over 30 or if a dose of the precursor by itself still deposits over a quarter as much after 200 to 1,900 s of it, on the shared steps, which lack any traps or routes that this cycle's add. That deposit may then still be changing, by tenfold or more. What one reactant deposits otherwise is named at about that share, and etching is a net loss of the metal. Such rates assume an endless supply of gas. Self-limited growth needn't be saturated, since the cycle may clear the residues that stop a reactant by itself. A window is where growth is self-limited, the metal's share of the deposit is within 9 at.% of the film's, the precursor doesn't go on depositing with its residues, and no foreign solid is named. One is named only if it's favoured at the end of every dose (in unlimited growth, of the precursor's), among the elements and the incomplete set of compounds, nearly all binary, that were calculated. The face also has to hold over one atom a nm² of each of its foreign elements, even if only in whole ligands, so a solid may be favoured within a window too. Of several, the one that gains most for each of its atoms is named, though another may be more stable. All four functionals put every checked deposition from a halide, a carbonyl or RuO4 too far uphill, by about half of its enthalpy's mean size, so a lack of growth, or etching, may be false even where they agree.", "doubt": "The precursor's carbon has no sink in the model's main runs, so any that stays shuts the face, and limits the growth by assumption. A lack of deposition by the precursor alone, or a window's upper end, is therefore no sign that it's stable. In the other limit, if its carbon can also become graphite with no barrier, which may be too easy, the precursor alone still stops up to 650 °C in rev-vdW-DF2. Other residues, or fragments that don't reach bare C, can still shut the face, so that is no sign of stability either.", "rev-vdW-DF2": {"outcomes": {"50 to 650 °C": "no growth of Rh, with solid Si favoured"}, "°C": [100, 150, 200, 250, 300, 350, 400], "Rh in a cycle": [0, 0, 0, 0, 0, 0, 0], "Rh from the precursor alone, with no sink for its carbon": [0, 0, 0, 0, 0, 0, 0], "Rh from the precursor alone, if its residues can form solids, and its carbon graphite, with no barrier": [0, 0, 0, 0, 0, 0, 0], "C left in broken ligands by its first dose": [6.3, 7.3, 10, 12, 7.9, 7.4, 7.3], "at_400_°C_where_the_cycles_give_no_growth": {"left_on_each_nm2": {"Si*": 17, "CF*": 9.5, "F*": 0.6, "CF3*": 0.12}, "most_limiting_step": "The face is still slowly filling with C, of which the doses remove less than they bring."}}, "r²SCAN+rVV10": {"outcomes": {"50 to 75 °C": "no growth of Rh, with solid Rh3Si4 favoured", "100 to 650 °C": "no growth of Rh, with solid Si favoured"}, "°C": [100, 150, 200, 250, 300, 350, 400], "Rh in a cycle": [0, 0.0074, 0, 0, 0, 0, 0], "Rh from the precursor alone, with no sink for its carbon": [0.015, 0.0063, 0, 0, 0, 0, 0], "Rh from the precursor alone, if its residues can form solids, and its carbon graphite, with no barrier": [0.026, 0.0074, 0, 0, 0, 0, 0], "still_changing_in_the_last_cycle": "150 °C", "C left in broken ligands by its first dose": [6.9, 7.1, 8.1, 12, 12, 7.8, 7.6], "at_400_°C_where_the_cycles_give_no_growth": {"left_on_each_nm2": {"Si*": 17, "CF*": 9.9, "F*": 0.41}, "most_limiting_step": "The face is still slowly filling with C, of which the doses remove less than they bring."}}, "optB88-vdW": {"outcomes": {"50 to 650 °C": "no growth of Rh, with solid Si favoured"}, "°C": [100, 150, 200, 250, 300, 350, 400], "Rh in a cycle": [0.0062, 0, 0, 0, 0, 0, 0], "Rh from the precursor alone, with no sink for its carbon": [0, 0, 0, 0, 0, 0, 0], "Rh from the precursor alone, if its residues can form solids, and its carbon graphite, with no barrier": [0.0059, 0, 0, 0, 0, 0, 0], "C left in broken ligands by its first dose": [6.5, 8.0, 11, 11, 7.4, 7.2, 7.1], "at_400_°C_where_the_cycles_give_no_growth": {"left_on_each_nm2": {"Si*": 16, "CF*": 9.2, "F*": 0.65, "CF3*": 0.2}, "most_limiting_step": "The face is still slowly filling with C, of which the doses remove less than they bring."}}, "RPBE": {"outcomes": {"50 to 100 °C": "no growth of Rh, with solid Rh3Si4 favoured", "125 to 650 °C": "no growth of Rh, with solid Si favoured"}, "°C": [100, 150, 200, 250, 300, 350, 400], "Rh in a cycle": [0, 0.0051, 0, 0, 0, 0, 0], "Rh from the precursor alone, with no sink for its carbon": [0, 0, 0, 0, 0, 0, 0], "Rh from the precursor alone, if its residues can form solids, and its carbon graphite, with no barrier": [0, 0, 0, 0, 0, 0, 0], "C left in broken ligands by its first dose": [0.51, 0.56, 0.65, 1.6, 1.7, 1.5, 1.4], "at_400_°C_where_the_cycles_give_no_growth": {"left_on_each_nm2": {"Si*": 16, "CF*": 5.1, "F*": 1.6}, "most_limiting_step": "The face is still slowly filling with C and F, of which the doses remove less than they bring."}}, "rev-vdW-DF2, if every adsorbate crowds every other": {"50 to 200 °C": "no growth of Rh, with solid C favoured", "225 to 250 °C": "no growth of Rh, with solid RhSi favoured", "275 to 575 °C": "no growth of Rh, with solid C favoured", "600 to 650 °C": "no growth of Rh, with solid RhSi favoured"}}, "one_simulated_cycle": {"about": "Cycle 100 of rev-vdW-DF2's simulation at 400 °C, on each nm². Only the largest amounts are given.", "doses": [{"dose": "Rh(hfac)(CO)2", "gases_given_off_less_taken_up": {}, "left_after_its_purge": {"Si*": 17, "CF*": 9.5, "F*": 0.6, "CF3*": 0.12}}, {"dose": "SiH4", "gases_given_off_less_taken_up": {}, "left_after_its_purge": {"Si*": 17, "CF*": 9.5, "F*": 0.6, "CF3*": 0.12}}]}, "simulated_window_up_to_400_°C": {"rev-vdW-DF2": "none", "r²SCAN+rVV10": "none", "optB88-vdW": "none", "RPBE": "none", "agreement": "No functional has one.", "rev-vdW-DF2, if every adsorbate crowds every other": "none"}}